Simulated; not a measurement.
{"formula": "V2Ni8Ir", "space_group": "C2/m", "property": "relaxed structure and formation energy", "method": {"name": "r²SCAN", "program": "dft", "known_error": "On alloys and other crystals with few anions or none in our tests, it missed measured formation enthalpies by 0.05 eV per atom and volumes by 1.5% on average. Its competing phases and elements may have used any of our builds. Put on one zero, their energies agreed within 0.13 meV per atom in nine of ten, but about one magnetic run in fifty ended in another state."}, "notes": ["A learned potential took the relaxation's first steps, and DFT finished it. No distortion of lower symmetry was looked for, except any that an order of spins or orbitals brings, so the crystal may be unstable against one.", "The values with spin–orbit coupling rest on a further run, with no atom moved. All the others leave it out.", "The hull is built from a list of measured and predicted phases of these elements, in the same method. Most of those were relaxed by a learned potential and then loosely by DFT, which in a few left the potential's cell as it was.", "In our tests the cohesive energies of 22 transition metals missed by 0.4 eV per atom on average, and a compound carries its elements' errors in proportion.", "The states at the Fermi level are averaged over about 0.1 eV.", "A label such as Ni1 counts that element's sites, in the structure's order.", "The formation energy is relative to bcc V, ferromagnetic fcc Ni and fcc Ir.", "Our list of phases has no other structure of this formula, so none was compared."], "values": {"formation_energy_eV_per_atom": -0.096, "energy_above_hull_meV_per_atom": 107, "cohesive_energy_eV_per_atom": 4.98, "band_gap_eV": 0.0, "states_at_fermi_level_per_eV_per_atom": 0.88, "unenhanced_sommerfeld_coefficient_mJ_per_K2_per_mol_of_atoms": 2.09, "density_g_per_cm3": 10.29, "volume_Å3_per_atom": 11.2, "magnetic_order": "none", "formation_energy_with_spin_orbit_eV_per_atom": -0.1, "band_gap_with_spin_orbit_eV": 0.0, "states_at_fermi_level_with_spin_orbit_per_eV_per_atom": 0.9, "dimensions_of_bonding": 3, "is_polar": false, "nearest_neighbours_Å": {"V–Ni": 2.4, "Ni–Ir": 2.5}, "neighbours": {"V": "10 Ni at 2.40 to 2.62 Å and 2 V at 2.74 Å [cuboctahedron]", "Ni1": "3 V (2 at 2.45 and 1 at 2.62 Å), 8 Ni at 2.48 to 2.60 Å and 1 Ir at 2.50 Å [cuboctahedron]", "Ni2": "3 V (2 at 2.42 and 1 at 2.47 Å), 8 Ni (3 at 2.48, 3 at 2.51 and 2 at 2.57 Å) and 1 Ir at 2.52 Å [cuboctahedron]", "Ni3": "3 V (2 at 2.45 and 1 at 2.48 Å), 7 Ni at 2.48 to 2.62 Å and 2 Ir at 2.57 Å [cuboctahedron]", "Ni4": "1 V at 2.40 Å, 9 Ni at 2.48 to 2.62 Å and 2 Ir at 2.53 Å [cuboctahedron]", "Ir": "12 Ni at 2.50 to 2.57 Å [cuboctahedron]"}, "shortest_distances_of_other_pairs_Å": {"Ir–Ir": 3.53, "V–Ir": 3.56}, "lowest_mixture_of_other_formulas": [{"formula": "VNi3", "space_group": "I4/mmm", "share_of_atoms": 0.606, "formation_energy_eV_per_atom": -0.223, "structure_is_from": "the Materials Project"}, {"formula": "Ni", "share_of_atoms": 0.273}, {"formula": "VIr3", "space_group": "P6_3/mmc", "share_of_atoms": 0.121, "formation_energy_eV_per_atom": -0.554, "structure_is_from": "the Materials Project"}], "energy_above_that_mixture_meV_per_atom": 107}, "structure": {"cell": {"a": 12.797, "b": 3.526, "c": 5.706, "beta": 106.84}, "sites": [["V", "4i", 0.2799, 0, 0.3473], ["Ni", "4i", 0.0932, 0, 0.4514], ["Ni", "4i", 0.181, 0, 0.9066], ["Ni", "4i", 0.3558, 0, 0.7999], ["Ni", "4i", 0.4546, 0, 0.2723], ["Ir", "2a", 0, 0, 0]], "relaxed_in": "r²SCAN", "before_relaxation": {"source": "a calculated one from the Alexandria database", "space_group": "C2/m", "cell": {"a": 12.946, "b": 3.566, "c": 5.762, "beta": 106.66}, "sites": [["V", "4i", 0.2793, 0, 0.3478], ["Ni", "4i", 0.0936, 0, 0.4511], ["Ni", "4i", 0.1811, 0, 0.9062], ["Ni", "4i", 0.3563, 0, 0.8011], ["Ni", "4i", 0.4544, 0, 0.2725], ["Ir", "2a", 0, 0, 0]]}}, "notes_on_the_results": {"notes": ["The VIr₃ in the mixture lies 19 meV per atom below a measured form, which is in space group Pm-3m (COD 1538096).", "No lower state came from starting with parallel or opposed spins."]}, "run_times": {"relaxation_and_ground_state": ["The learned potential PET-OMat, first guess at the structure, which DFT may not use (11 atoms): 10 s on 4 vCPUs (AMD EPYC).", "r²SCAN single point, 4 runs (11 atoms): from 32 s (392 k-points, light settings) to 48 s (432 k-points, light settings) on 4 vCPUs (Intel Xeon), summing to 2.5 min.", "r²SCAN single point, 17 runs: from 14 s (11 atoms, 392 k-points, spin-polarised, light settings) to 68 s (22 atoms, 216 k-points, spin-polarised, light settings) on 16 vCPUs (Intel Xeon), summing to 9.4 min.", "r²SCAN relaxation (11 atoms, 336 k-points, 6 steps): 18 s on 16 vCPUs (Intel Xeon).", "r²SCAN single point with band energies (11 atoms, 392 k-points, bands at 482 k-points): 29 s on 16 vCPUs (Intel Xeon).", "r²SCAN single point with density of states (11 atoms, 196 k-points, 1,568-point k-mesh for the density of states): 18 s on 16 vCPUs (Intel Xeon).", "r²SCAN+SOC single point with density of states (11 atoms, 196 k-points, 1,568-point k-mesh for the density of states): 88 s on 16 vCPUs (Intel Xeon).", "Together these used 3.4 vCPU-hours."]}}